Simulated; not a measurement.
{"material": "A free film of polar orthorhombic (Pca2₁) ZrO2 with (111) faces, 6 layers of cations thick, at its crystal's own lattice, with 1 × (OH⁻ added on the polarisation's positive face and H⁺ added on its negative one) in the cell, doped with 1 × (2 Gd for Zr and 1 O vacancy) in the cell", "series": ["A free film of ZrO2, 6 layers of cations thick, with 4 in each, at its crystal's own lattice, doped with 1 × (2 Gd for Zr and 1 O vacancy) in the cell. What changes is the phase and its face.", "A free film of a compound in the phase polar orthorhombic (Pca2₁) with (111) faces, 6 layers of cations thick, at its crystal's own lattice, with 1 × (OH⁻ added on the polarisation's positive face and H⁺ added on its negative one) in the cell, doped with 1 × (2 Gd for the host's cation and 1 O vacancy) in the cell. What changes is the compound.", "A free film of polar orthorhombic (Pca2₁) ZrO2 with (111) faces, 6 layers of cations thick, at its crystal's own lattice, with 1 × (OH⁻ added on the polarisation's positive face and H⁺ added on its negative one) in the cell, doped with 1 × (a dopant's neutral group) in the cell. What changes is the dopant."], "method": "Plane-wave PAW DFT in VASP 6.6.1, with static nuclei and a 600 eV cutoff, on a neutral periodic film of Zr22Gd2O48H2 with 14 Å of vacuum and a dipole correction. It was cut from the crystal's r²SCAN+rVV10 structure (indexed on a cell of 5.273, 5.062 and 5.085 Å at 90.0°, 90.0° and 90.0°), with a face of 7.175 × 7.310 Å at 60.8°. The 4f shell of Gd is held in the core. Energies are on a 1×2 k-mesh that is shifted off Γ. Levels are on a 2×2 one with Γ, which can miss a band's edge, and so are HSE06's energies, as differences from r²SCAN+rVV10's. One-shot HSE06 is HSE06's energy and levels on r²SCAN+rVV10's orbitals, without self-consistency. There is no vibrational energy, substrate or electrode. The cell has 24 cation sites, 4 in each layer, so the dopants aren't dilute. At each depth the learned potential PET-MAD, with an electrostatic term of ours, searched their sites and surroundings, from the undoped film's r²SCAN+rVV10 structure. The dopants stay in the named layers of cations, or for an anion beside them, and anything that only balances their charge may lie about a layer further. The middle is only 2 layers under a face's, so it isn't the bulk. It is both central layers, which dopants may share, so the sign of the vacuum's step there can depend on which the search took. The faces' water and hydroxyls start as in the undoped film. Their protons may move, and their O may be replaced or taken, but they weren't otherwise searched again. A vacancy is the undoped film's site that ends empty, so one at an adsorbed water's or hydroxyl's place means that this has filled the vacancy in the lattice. r²SCAN+rVV10 relaxed the lowest few, with every atom free and steps from PET-MAD, and the other functionals' values are single points on the lowest that keeps the phase, or failing that the lowest. For the solution energy the undoped film takes up 2 cations of bixbyite Gd2O3 and gives off 2 cations of monoclinic ZrO2. By our own mark, a doped film keeps its phase if the bonds of the half of its cations that lie furthest from the dopants are, as vectors, within 0.16 Å of the undoped film's on average.", "known_errors": ["r²SCAN+rVV10's segregation energies, against 4 estimated from annealed surfaces (Y in ZrO2 and Al2O3, Ca in MgO and Mg in Al2O3): 143% off on average (our mark is 50%), and 3 are too large in size; 4 of 4 have the right sign. This missed our marks. Their trends across dopants, and the solution energies, are unchecked.", "The crystals' ionisation energies in HSE06, one-shot or self-consistent, against 9 from photoemission on oxides and GaN: 7% off on average (our mark is 10%), and 3 are too large in size; the changes between them are 71% off (mark 50%), and 24 of 27 go the right way. This missed our marks.", "A search with twice the effort, from another seed, found a lower form, by over 0.05 eV a cell, in 3 of 35 of the dopants' depths that keep their phase. The largest gain was 1.05 eV a cell, or 70% of their mean solution energy.", "With hydrogen on the faces, the levels depend on which of several nearly tied arrangements is lowest. In 33 of our first 94 watered films with several forms, those within 0.1 eV of each other differed by over 0.5 eV in the vacuum's step, and by up to 1.9 eV, or 30% of an ionisation energy.", "In PBEsol, Quantum ESPRESSO's energies for each area differ from VASP's by 1.1% on average, in 82 of our bare films.", "On average over the 319 of our bare ZrO2 films that had both, one-shot HSE06 differs from self-consistent HSE06 by 0.2% in the energy for each area, +0.05 eV (+0.6%) in the ionisation energy and +0.12 eV (+2.4%) in the gap.", "A dopant's own empty level may be further off. One-shot gaps are wider than self-consistent ones by 10% in TiO2, 32% in CeO2, and within 5% of them in our other compounds that had both.", "A doped film often has several nearly tied forms, and which is lowest can change the vacuum's step by 1 eV, or as much as its whole size."], "doubts": ["Some of these results are doubtful; see the notes after them."], "thickness_at_the_crystal's_density_nm": 1.78, "the_polarisation's_positive_face": "bottom", "segregation_energy_eV_per_Gd": {"about": "The film's energy with the dopants there, over that with them in its middle.", "in the top layer": {"r²SCAN+rVV10": -0.667, "r²SCAN": -0.636, "PBEsol": -0.603, "LDA": -0.615, "one-shot HSE06": -0.651, "methods_agree_on_the_sign": "yes"}, "in the bottom layer": {"r²SCAN+rVV10": -1.051, "r²SCAN": -1.034, "PBEsol": -0.967, "LDA": -0.972, "one-shot HSE06": -1.092, "methods_agree_on_the_sign": "yes"}}, "about_the_edges": "Against the vacuum beside each face. The film's own edges are its last filled and first empty levels, wherever in the film they lie.", "the_undoped_film's_own_edges_eV": {"r²SCAN+rVV10": {"top": {"ionisation_energy": 6.09, "electron_affinity": 2.02}, "bottom": {"ionisation_energy": 6.53, "electron_affinity": 2.46}, "gap": 4.08}, "one-shot HSE06": {"top": {"ionisation_energy": 6.86, "electron_affinity": 1.54}, "bottom": {"ionisation_energy": 7.3, "electron_affinity": 1.99}, "gap": 5.31}}, "about_the_sites": "Coordinations are Hoppe's effective ones, with their weighted bond lengths, and charges are Bader's. A vacancy's place is the undoped film's O site that is left over when the others are paired with the doped film's anions. Those often move so that two or more sites share the vacancy, and another of them, a few Å away, could then as well have been given.", "with_the_dopants": {"in the top layer": {"search": "PET-MAD relaxed 1199 starts, of which 0 left the phase, and r²SCAN+rVV10 relaxed 3. Of PET-MAD's starts, 5 came from the forms that like dopants or hosts take. The others ended +0.03 and +0.07 eV from this one.", "r²SCAN+rVV10_change_in_the_bonds_far_from_them_A": 0.0, "that_change_in_each_layer_from_the_top_A": [0.64, 0.11, 0.02, 0.01, 0.0, 0.0], "solution_energy_eV_per_Gd": {"r²SCAN+rVV10": -0.497, "r²SCAN": -0.465, "PBEsol": -0.488, "LDA": -0.57, "one-shot HSE06": -0.494, "methods_agree_on_the_sign": "yes"}, "change_from_the_undoped_film_in_the_top's_vacuum_over_the_bottom's_eV": {"r²SCAN+rVV10": -0.73, "r²SCAN": -0.73, "PBEsol": -0.68, "LDA": -0.68}, "the_film's_own_edges_eV": {"r²SCAN+rVV10": {"top": {"ionisation_energy": 5.36, "electron_affinity": 1.33}, "bottom": {"ionisation_energy": 6.53, "electron_affinity": 2.51}, "gap": 4.02}, "one-shot HSE06": {"top": {"ionisation_energy": 6.12, "electron_affinity": 0.89}, "bottom": {"ionisation_energy": 7.29, "electron_affinity": 2.06}, "gap": 5.23}}, "r²SCAN+rVV10_sites": [{"what": "Gd", "depth_under_the_top_layer_A": 0.05, "coordination": 6.0, "bond_A": 2.309, "bader_charge_e": 2.13}, {"what": "Gd", "depth_under_the_top_layer_A": -0.11, "distances_to_those_before_A": [3.59], "coordination": 6.0, "bond_A": 2.294, "bader_charge_e": 2.12}, {"what": "O vacancy", "depth_under_the_top_layer_A": -0.2, "distances_to_those_before_A": [3.81, 2.04]}]}, "in the middle": {"search": "PET-MAD relaxed 1056 starts, of which 235 left the phase, and r²SCAN+rVV10 relaxed 4. Of PET-MAD's starts, 6 came from the forms that like dopants or hosts take. The others ended -0.22 (out of the phase), +0.05 and +0.14 eV from this one.", "r²SCAN+rVV10_change_in_the_bonds_far_from_them_A": 0.14, "that_change_in_each_layer_from_the_top_A": [0.1, 0.23, 0.49, 0.62, 0.14, 0.03], "solution_energy_eV_per_Gd": {"r²SCAN+rVV10": 0.17, "r²SCAN": 0.171, "PBEsol": 0.115, "LDA": 0.045, "one-shot HSE06": 0.157, "methods_agree_on_the_sign": "yes"}, "change_from_the_undoped_film_in_the_top's_vacuum_over_the_bottom's_eV": {"r²SCAN+rVV10": -0.55, "r²SCAN": -0.54, "PBEsol": -0.52, "LDA": -0.53}, "the_film's_own_edges_eV": {"r²SCAN+rVV10": {"top": {"ionisation_energy": 5.54, "electron_affinity": 1.83}, "bottom": {"ionisation_energy": 6.53, "electron_affinity": 2.83}, "gap": 3.7}, "one-shot HSE06": {"top": {"ionisation_energy": 6.3, "electron_affinity": 1.37}, "bottom": {"ionisation_energy": 7.29, "electron_affinity": 2.36}, "gap": 4.93}}, "r²SCAN+rVV10_sites": [{"what": "Gd", "depth_under_the_top_layer_A": 9.01, "coordination": 7.6, "bond_A": 2.353, "bader_charge_e": 2.13}, {"what": "Gd", "depth_under_the_top_layer_A": 5.99, "distances_to_those_before_A": [3.67], "coordination": 7.8, "bond_A": 2.355, "bader_charge_e": 2.14}, {"what": "O vacancy", "depth_under_the_top_layer_A": 8.75, "distances_to_those_before_A": [4.19, 3.47]}]}, "in the bottom layer": {"search": "PET-MAD relaxed 1197 starts, of which 0 left the phase, and r²SCAN+rVV10 relaxed 3. Of PET-MAD's starts, 3 came from the forms that like dopants or hosts take. The others ended +0.04 and +0.07 eV from this one.", "r²SCAN+rVV10_change_in_the_bonds_far_from_them_A": 0.0, "that_change_in_each_layer_from_the_top_A": [0.0, 0.0, 0.01, 0.03, 0.12, 0.53], "solution_energy_eV_per_Gd": {"r²SCAN+rVV10": -0.881, "r²SCAN": -0.863, "PBEsol": -0.852, "LDA": -0.927, "one-shot HSE06": -0.935, "methods_agree_on_the_sign": "yes"}, "change_from_the_undoped_film_in_the_top's_vacuum_over_the_bottom's_eV": {"r²SCAN+rVV10": 0.79, "r²SCAN": 0.8, "PBEsol": 0.79, "LDA": 0.8}, "the_film's_own_edges_eV": {"r²SCAN+rVV10": {"top": {"ionisation_energy": 6.31, "electron_affinity": 2.02}, "bottom": {"ionisation_energy": 5.95, "electron_affinity": 1.66}, "gap": 4.29}, "one-shot HSE06": {"top": {"ionisation_energy": 7.06, "electron_affinity": 1.55}, "bottom": {"ionisation_energy": 6.7, "electron_affinity": 1.19}, "gap": 5.51}}, "r²SCAN+rVV10_sites": [{"what": "Gd", "depth_under_the_top_layer_A": 14.9, "coordination": 6.3, "bond_A": 2.324, "bader_charge_e": 2.13}, {"what": "Gd", "depth_under_the_top_layer_A": 14.95, "distances_to_those_before_A": [3.54], "coordination": 5.9, "bond_A": 2.322, "bader_charge_e": 2.14}, {"what": "O vacancy", "depth_under_the_top_layer_A": 16.21, "distances_to_those_before_A": [3.6, 3.45]}]}}, "r²SCAN+rVV10_structure_with_the_dopants_in_the_bottom_layer": {"cell_A": [[7.175, 0.0, 0.0], [3.572, 6.378, 0.0], [0.0, 0.0, 33.3]], "fractional_positions": {"H": "0.6459 0.6125 0.7893; 0.1663 0.9426 0.2107", "O": "0.5992 0.5665 0.7663; 0.0899 0.2711 0.7547; 0.6602 0.1690 0.7476; 0.1442 0.6440 0.7470; 0.4964 0.9446 0.7341; 0.0213 0.9927 0.7098; 0.4839 0.4942 0.6999; 0.8622 0.5771 0.6987; 0.2852 0.2594 0.6751; 0.7518 0.9542 0.6653; 0.3387 0.8535 0.6619; 0.8258 0.3008 0.6587; 0.1550 0.6454 0.6428; 0.6817 0.6691 0.6209; 0.1463 0.1724 0.6115; 0.5312 0.2578 0.6091; 0.9387 0.9437 0.5851; 0.4042 0.6476 0.5772; 0.9992 0.5366 0.5732; 0.4866 0.9859 0.5694; 0.8142 0.3290 0.5536; 0.3433 0.3519 0.5321; 0.8047 0.8526 0.5215; 0.1869 0.9459 0.5200; 0.5950 0.6259 0.4964; 0.0642 0.3320 0.4881; 0.6608 0.2180 0.4840; 0.1465 0.6705 0.4803; 0.4756 0.0124 0.4638; 0.0027 0.0365 0.4425; 0.4643 0.5367 0.4325; 0.8468 0.6277 0.4313; 0.2616 0.3124 0.4076; 0.7306 0.0064 0.3972; 0.3210 0.9005 0.3945; 0.8048 0.3523 0.3913; 0.1332 0.6990 0.3737; 0.6619 0.7127 0.3526; 0.1268 0.2202 0.3460; 0.5106 0.3072 0.3419; 0.9527 0.0112 0.3125; 0.9847 0.5742 0.3095; 0.3940 0.6790 0.3064; 0.4688 0.0251 0.3021; 0.7741 0.4200 0.2632; 0.2851 0.4196 0.2543; 0.8050 0.8559 0.2530; 0.1864 0.9354 0.2393", "Zr": "0.3311 0.3076 0.7324; 0.3373 0.7812 0.7254; 0.8253 0.3235 0.7251; 0.8246 0.8534 0.7237; 0.0161 0.9850 0.6415; 0.0001 0.4750 0.6404; 0.4965 0.5211 0.6367; 0.4829 0.0133 0.6330; 0.6758 0.6647 0.5529; 0.6651 0.1533 0.5497; 0.1535 0.2087 0.5476; 0.1437 0.6964 0.5444; 0.3360 0.3497 0.4643; 0.3240 0.8387 0.4605; 0.8152 0.8924 0.4579; 0.8026 0.3795 0.4553; 0.9874 0.5173 0.3733; 0.9969 0.0326 0.3730; 0.4707 0.5722 0.3686; 0.4627 0.0628 0.3655; 0.6722 0.7094 0.2878; 0.1228 0.7209 0.2758", "Gd": "0.1248 0.2334 0.2791; 0.6281 0.2122 0.2776"}}, "notes_on_the_results": {"doubts": ["With the host's own atoms put back, the film with the dopants in the top layer relaxes in PET-MAD to 0.32 eV over the undoped film, so its values probably include a lasting rearrangement of the host or its protons.", "The film with the dopants in the middle is only metastable. Another, in which the bonds far from them change by 0.37 Å, lies 0.22 eV a cell lower in r²SCAN+rVV10. No barrier towards the lower film was calculated, so this one may only rest on a shoulder on the way there.", "With the host's own atoms put back, the film with the dopants in the bottom layer relaxes in PET-MAD to 0.41 eV over the undoped film, so its values probably include a lasting rearrangement of the host or its protons.", "The undoped film may have such a lower form too, whether or not its own record has found one, so this doesn't show that the dopants cause it."]}, "run_times": ["a crystal's r²SCAN+rVV10 relaxation in VASP, with steps from PET-MAD, 2 runs (12 atoms): 274 to 1,361 s each on 16 vCPUs (AMD EPYC).", "a search of the faces with the learned potential PET-MAD, 4 runs (72 to 75 atoms): 209 to 513 s each on 16 vCPUs (AMD EPYC, Intel Xeon).", "a film's r²SCAN+rVV10 relaxation in VASP, with steps from PET-MAD, 13 runs (74 to 75 atoms): 666 to 2,299 s each on 16 vCPUs (AMD EPYC, Intel Xeon).", "a search of the dopants' sites with the learned potential PET-MAD, 16 runs (74 atoms): 290 to 790 s each on 32 vCPUs (AMD EPYC, Intel Xeon).", "a search of the dopants' sites with the learned potential PET-MAD, 4 runs (74 atoms): 32 to 159 s each on 8 vCPUs (AMD EPYC, Intel Xeon).", "a film's single points in VASP, in r²SCAN+rVV10, r²SCAN, PBEsol and the LDA, with Bader's charges by critic2, 4 runs (74 to 75 atoms): 1,629 to 1,799 s each on 16 vCPUs (AMD EPYC, Intel Xeon).", "a film's one-shot HSE06 single point in VASP, after one in r²SCAN+rVV10, 4 runs (74 to 75 atoms): 1,116 to 1,732 s each on 32 vCPUs (AMD EPYC, Intel Xeon).", "a crystal's single points in VASP, in r²SCAN+rVV10, r²SCAN, PBEsol and the LDA, with Bader's charges by critic2 (12 atoms): 209 s on 8 vCPUs (Intel Xeon).", "a crystal's one-shot HSE06 single point in VASP, after one in r²SCAN+rVV10, 2 runs (12 atoms): 197 to 297 s each on 8 vCPUs (AMD EPYC).", "a crystal's r²SCAN+rVV10 relaxation in VASP, with steps from PET-MAD (40 atoms): 1,020 s on 32 vCPUs (Intel Xeon).", "a crystal's single points in VASP, in r²SCAN+rVV10, r²SCAN, PBEsol and the LDA, with Bader's charges by critic2 (40 atoms): 700 s on 32 vCPUs (AMD EPYC).", "a crystal's one-shot HSE06 single point in VASP, after one in r²SCAN+rVV10 (40 atoms): 790 s on 16 vCPUs (AMD EPYC).", "a crystal's single points in VASP, in r²SCAN+rVV10, r²SCAN, PBEsol and the LDA, with Bader's charges by critic2 (12 atoms): 179 s on 16 vCPUs (AMD EPYC)."]}